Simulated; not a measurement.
{"formula": "ZnBe3O4", "space_group": "I-42m", "property": "phonon spectrum", "method": {"name": "harmonic phonons by finite displacements in r²SCAN", "program": "The DFT code for the forces and phonopy 4.13 for the interpolation, with our own scripts for the force constants and sums", "known_error": "In our tests of r²SCAN on insulators without moments, the highest optical frequency at Γ, without any longitudinal shift, was typically 1.3% from the measured one (91 crystals) and the entropy at 298 K 1.2% (62), with nine in ten within about 6 and 4%, but one soft polar mode was 30% too low."}, "notes": ["The force constants are from frozen waves at 10 distinct wavevectors, on a superlattice that is at least 11 Å across.", "The LO–TO splitting is from Born charges and ε∞ found by perturbation theory with r²SCAN.", "The optical frequencies at Γ are without the shift of the longitudinal modes.", "The sums over the modes are given whether or not the crystal survives to each temperature, and leave out anharmonicity and thermal expansion.", "An instability between the calculated wavevectors could be missed, as could a weak one to a uniform strain.", "The Debye temperature is that of a Debye spectrum with the same mean frequency, and can lie far from the usual one, which rests on the sound waves.", "The dispersion's lines are in the reciprocal axes of the conventional cell, and run from Γ up to the wave that doubles the primitive cell. A point with * is interpolated, which is least sure for the lowest branches, and can make a real mode imaginary. At ζ = 0 the longitudinal modes have their shift for that direction.", "Wavevectors q are in the reciprocal axes of the conventional cell.", "The remaining notes are on the crystal's structure and ground state.", "The gap in r²SCAN is typically 20 to 30% too narrow, by our tests."], "values": {"has_imaginary_modes": false, "highest_frequency_cm-1": 973, "optical_frequencies_at_gamma_cm-1": [254, 254, 263, 529, 529, 529, 564, 564, 564, 573, 588, 588, 646, 649, 662, 664, 664, 714, 734, 734, 798], "highest_longitudinal_frequency_at_gamma_cm-1": 973, "frequencies_at_zone_boundary_cm-1": {"q = (1/2, 0, 1/2)": [149, 177, 191, 284, 354, 390, 429, 444, 451, 472, 547, 573, 593, 604, 618, 625, 647, 657, 670, 685, 748, 780, 829, 926], "q = (0, 0, 1)": [150, 150, 188, 308, 308, 419, 423, 423, 434, 446, 555, 555, 568, 607, 607, 618, 632, 639, 639, 723, 812, 812, 872, 946], "q = (1/2, 1/2, 0)": [151, 159, 163, 283, 312, 318, 375, 444, 498, 532, 533, 572, 580, 590, 605, 618, 644, 662, 669, 711, 793, 796, 797, 866]}, "dispersion_cm-1": {"(ζ, 0, 0)": {"ζ = 0": [0, 0, 0, 254, 263, 267, 529, 529, 529, 564, 564, 564, 573, 588, 630, 646, 649, 662, 664, 699, 714, 734, 798, 973], "ζ = 1/4*": [107, 114, 162, 260, 283, 296, 449, 479, 526, 557, 562, 572, 594, 597, 617, 634, 649, 666, 670, 699, 726, 755, 788, 958], "ζ = 1/2": [147, 178, 188, 316, 345, 354, 412, 431, 468, 530, 545, 554, 600, 606, 613, 622, 637, 664, 667, 675, 745, 798, 823, 928], "ζ = 3/4*": [152, 165, 185, 320, 327, 396, 407, 422, 473, 491, 540, 553, 573, 594, 598, 615, 640, 647, 657, 692, 784, 846, 858, 912], "ζ = 1": [150, 150, 188, 308, 308, 419, 423, 423, 434, 446, 555, 555, 568, 607, 607, 618, 632, 639, 639, 723, 812, 812, 872, 946]}, "(ζ, ζ, 0)": {"ζ = 0": [0, 0, 0, 254, 263, 267, 529, 529, 529, 564, 564, 564, 573, 588, 630, 646, 649, 662, 664, 699, 714, 734, 798, 973], "ζ = 1/8*": [64, 87, 132, 253, 263, 292, 471, 511, 517, 558, 567, 571, 587, 602, 622, 638, 654, 664, 667, 693, 732, 743, 786, 964], "ζ = 1/4": [117, 148, 190, 253, 298, 350, 410, 429, 494, 548, 569, 580, 588, 605, 632, 638, 644, 650, 681, 696, 746, 762, 778, 937], "ζ = 3/8*": [146, 160, 181, 268, 340, 347, 358, 423, 484, 538, 550, 583, 585, 592, 618, 626, 641, 657, 673, 708, 764, 783, 795, 896], "ζ = 1/2": [151, 159, 163, 283, 312, 318, 375, 444, 498, 532, 533, 572, 580, 590, 605, 618, 644, 662, 669, 711, 793, 796, 797, 866]}, "(0, 0, ζ)": {"ζ = 0": [0, 0, 0, 254, 254, 278, 529, 529, 529, 564, 564, 564, 573, 588, 588, 649, 662, 664, 664, 700, 734, 734, 789, 972], "ζ = 1/4*": [64, 64, 85, 257, 257, 282, 509, 515, 515, 561, 561, 572, 580, 594, 594, 627, 653, 656, 656, 706, 750, 750, 804, 970], "ζ = 1/2": [115, 115, 152, 268, 268, 301, 479, 481, 481, 557, 557, 571, 571, 600, 603, 603, 643, 646, 646, 715, 779, 779, 834, 962], "ζ = 3/4*": [143, 143, 182, 291, 291, 352, 443, 443, 455, 502, 556, 556, 569, 606, 606, 613, 635, 640, 640, 721, 803, 803, 861, 952], "ζ = 1": [150, 150, 188, 308, 308, 419, 423, 423, 434, 446, 555, 555, 568, 607, 607, 618, 632, 639, 639, 723, 812, 812, 872, 946]}}, "density_of_states": {"bin_width_cm-1": 50, "percent_of_modes": [0, 1, 4, 8, 0, 5, 5, 4, 6, 4, 7, 13, 16, 11, 2, 6, 5, 1, 3, 0]}, "mean_frequency_cm-1": 532, "mean_frequency_by_element_cm-1": {"Zn": 218, "Be": 638, "O": 531}, "debye_temperature_of_the_mean_frequency_K": 1020, "widest_gap_cm-1": 58, "branch_groups": [{"branches": 3, "range_cm-1": [0, 194], "kinetic_energy_percent": {"Zn": 79, "O": 16}}, {"branches": 21, "range_cm-1": [252, 973], "kinetic_energy_percent": {"O": 55, "Be": 42}}], "zero_point_energy_meV_per_atom": 98.9, "vibrational_free_energy_meV_per_atom": {"50 K": 99, "100 K": 98, "200 K": 95, "298 K": 87, "600 K": 33, "1000 K": -90}, "vibrational_entropy_J_per_K_mol_atoms": {"50 K": 0.3, "100 K": 1.5, "200 K": 5.6, "298 K": 10.5, "600 K": 23.4, "1000 K": 35.0}, "isochoric_heat_capacity_J_per_K_mol_atoms": {"50 K": 0.8, "100 K": 3.2, "200 K": 9.5, "298 K": 14.8, "600 K": 21.5, "1000 K": 23.6}, "isochoric_specific_heat_at_298_K_J_per_g_K": 0.757, "mean_on_site_force_constant_N_per_m": {"Zn": 256, "Be": 232, "O": 291}, "rms_displacement_along_one_axis_at_298_K_Å": {"Zn": 0.066, "Be": 0.069, "O": 0.062}, "rms_displacement_along_one_axis_at_0_K_Å": {"Zn": 0.038, "Be": 0.058, "O": 0.048}, "rms_displacement_by_axis_at_298_K_Å": {"Zn": {"c": 0.069, "perpendicular to c": 0.064}, "Be": {"c": 0.069, "perpendicular to c": 0.069}, "O": {"c": 0.063, "perpendicular to c": 0.061}}}, "structure": {"cell": {"a": 4.021, "c": 7.839}, "sites": [["Zn", "2a", 0, 0, 0], ["Be", "2b", 0, 0, 0.5], ["Be", "4d", 0, 0.5, 0.25], ["O", "8i", 0.2209, 0.2209, 0.3631]], "relaxed_in": "r²SCAN", "starting_structure": "a calculated one from the Materials Project"}, "ground_state": {"method": "r²SCAN", "program": "dft", "energy_above_hull_meV_per_atom": 83, "magnetic_order": "none"}, "notes_on_the_results": {"notes": ["The zone's boundary is listed only where a wave doubles the cell. The softest mode there has 84% of its kinetic energy on Zn and 12% on O, and moves the atoms mostly along c. Zn moves furthest."]}, "run_times": {"this_property": ["r²SCAN single point, 80 runs: from 6 s (8 atoms, 128 k-points) to 22 s (32 atoms, 32 k-points) on 4 vCPUs (AMD EPYC), summing to 20 min.", "r²SCAN DFPT permittivity and Born charges with their ground state (8 atoms, 128 k-points, further k-points of its own for the field's response): 10 s on 4 vCPUs (AMD EPYC).", "phonopy, phonon spectrum and thermal properties from given force constants (8 atoms): 4 s on 4 vCPUs (AMD EPYC).", "phonopy, phonon density of states from given force constants (8 atoms): 3 s on 4 vCPUs (AMD EPYC).", "phonopy, phonon dispersion from given force constants (8 atoms): 2 s on 4 vCPUs (AMD EPYC).", "Together these used 83 vCPU-minutes."]}}